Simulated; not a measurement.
{"material": "amorphous Ti₀.₉Ta₀.₁O₂.₀₅ on monolayer MoSe₂", "family": "amorphous insulators on monolayer channels", "design": {"channel": "MoSe2", "host": "Ti", "guest": "Ta", "share": 0.1, "nitrogen": 0}, "what": "one periodic stack of amorphous Ti₀.₉Ta₀.₁O₂.₀₅ and monolayer MoSe₂, with two interfaces", "formula": "Mo12Ta4Ti36H8O86Se24", "method": "A stack is periodic, with one perfect trigonal prismatic sheet of 12 formula units between the two faces of a film of the insulator. The film was melted and quenched alone by the learned potential PET-MAD, with every mass set to 25 u, and four hydrogens on each face, which extra anions balance (two H₂O in an oxide). Restraints kept it within 21 Å, the anions apart, and each hydrogen on an anion near its face. That potential, with D3's dispersion, laid the sheet on the film and set the stack's height. Then r²SCAN+rVV10 relaxed its atoms for up to about eight steps at Γ, and r²SCAN at one other k-point lined up the sheet and the film's middle by the potentials at their atoms. The insulator's edges are medians over 6 cells of the glass alone, which PET-MAD quenched and r²SCAN relaxed. They are from PBE0 with 1/ε∞ of exact exchange, in one snapshot of PET-MAD's zero-point and 300 K vibrations. The sheet is cut from the 2H crystal, as r²SCAN+rVV10 relaxes that. Its edges are the free sheet's in HSE06, each moved as spin–orbit coupling moves r²SCAN's. The code is our DFT code, but for the crystal, the spin–orbit shifts and the glass's ε∞, which are VASP's.", "check_against_measurements": {"summary": "This method failed its check, against 20 barriers for holes by photoemission on MoS₂ and WS₂ of one or more layers. A change of insulator was 1.31 eV off (root mean square), where 0.5 was allowed and predicting no change gives 1.28. The values were 1.0 eV off, and the worst, one each of TiO₂ and ZnO, 2.5 eV. Three changes of channel on silica were 0.95 eV off, against 0.57. Six conduction edges by internal photoemission were from 0.4 eV too low to 1.4 eV too high. These figures are from before hydrogen was tethered to the anions in the melt. The channel's gap, which the barrier for electrons subtracts, is unchecked, as are the density, the permittivity and the bonds.", "properties": {}}, "caveats": ["The barriers rest on the dipoles of the film's faces, which the potential and the assumed amount of hydrogen set, and the standard errors leave that out. The potential feels no long-range field, and nothing keeps a film unpolarised. So a stack's barriers are for the film's middle, between faces whose own can differ by 2 eV. An insulator that is grown on a sheet may meet it quite differently, and its screening of the sheet's gap isn't included.", "A stack has a gap if r²SCAN gives it over 0.3 eV at its one k-point. The others are averaged in, and the mean is unsound if they are the majority.", "By our own rule, a cell is partly crystallised if its cations' strongest Bragg peak is over half a perfect crystal's. Glassy ones have 0.15 to 0.4 of it, and some lie between.", "The hybrid's gaps of these glasses can miss those of real films by about 2 eV either way. Silica's is 9.9 eV against a measured 8.9 (Afanas'ev and Stesmans, 2000).", "The quick quench leaves defects in some films, such as molecules of water, or silicon with under four anions."], "this_stack": {"electron_barrier_ev": 0.031, "hole_barrier_ev": 2.824, "r2scan_gap_at_one_k_point_ev": 1.185}, "mean_of_all_stacks": {"electron_barrier_ev": 0.052, "hole_barrier_ev": 2.803, "percent_with_a_gap": 100.0}, "partly_crystallised": false, "strongest_bragg_peak_of_the_cations": 0.22, "closest_pair_across_without_hydrogen": {"atoms": "Se–O", "angstrom": 3.09}, "hydrogens_on_no_anion": 0, "oxygens_with_two_or_more_hydrogens": 1, "quench_ps": 14.4, "structure_from_learned_potential": {"lattice_angstrom": [[11.46, 0.0, 0.0], [-5.73, 9.924, 0.0], [0.0, 0.0, 26.167]], "sites_fractional": [["Mo", 0.1554, 0.6718, 0.0635], ["Se", 0.8226, 0.34, 0.9998], ["Se", 0.822, 0.3384, 0.1263], ["Mo", 0.323, 0.0053, 0.0628], ["Se", 0.9873, 0.6721, 0.0018], ["Se", 0.9882, 0.6717, 0.1271], ["Mo", 0.1553, 0.173, 0.0624], ["Se", 0.8223, 0.8389, 0.9998], ["Se", 0.8207, 0.8389, 0.1265], ["Mo", 0.3219, 0.5066, 0.0621], ["Se", 0.9884, 0.1727, 0.9995], ["Se", 0.9896, 0.173, 0.126], ["Mo", 0.489, 0.8393, 0.0628], ["Se", 0.1548, 0.5061, 0.9996], ["Se", 0.1558, 0.5053, 0.1263], ["Mo", 0.4886, 0.3389, 0.0624], ["Se", 0.1548, 0.0043, 1.0], ["Se", 0.1555, 0.0058, 0.1254], ["Mo", 0.6552, 0.6723, 0.0629], ["Se", 0.322, 0.3391, 0.999], ["Se", 0.322, 0.3408, 0.1247], ["Mo", 0.8222, 0.0058, 0.0629], ["Se", 0.4897, 0.6736, 0.9993], ["Se", 0.4879, 0.672, 0.1257], ["Mo", 0.6559, 0.1726, 0.0627], ["Se", 0.3215, 0.8379, 0.9998], ["Se", 0.3226, 0.8392, 0.1264], ["Mo", 0.8209, 0.5048, 0.0636], ["Se", 0.4888, 0.1715, 0.9993], ["Se", 0.4891, 0.1728, 0.1257], ["Mo", 0.9871, 0.8383, 0.0638], ["Se", 0.6559, 0.5058, 0.9996], ["Se", 0.6535, 0.5049, 0.1262], ["Mo", 0.989, 0.3394, 0.0629], ["Se", 0.6557, 0.0058, 0.9996], ["Se", 0.6556, 0.0062, 0.1259], ["Ti", 0.4961, 0.1764, 0.5501], ["Ti", 0.829, 0.408, 0.5231], ["Ti", 0.1526, 0.6542, 0.8387], ["Ti", 0.7762, 0.6672, 0.5716], ["O", 0.8283, 0.3694, 0.592], ["O", 0.3645, 0.8154, 0.488], ["O", 0.6709, 0.156, 0.7741], ["O", 0.9287, 0.0039, 0.5195], ["Ti", 0.4486, 0.4062, 0.5466], ["Ti", 0.1972, 0.5671, 0.6691], ["Ti", 0.4744, 0.9723, 0.8071], ["O", 0.378, 0.6357, 0.6594], ["O", 0.7245, 0.4378, 0.8165], ["Ti", 0.8761, 0.5942, 0.7894], ["O", 0.7113, 0.7511, 0.5218], ["O", 0.6893, 0.3668, 0.378], ["O", 0.2727, 0.2401, 0.4001], ["Ti", 0.0907, 0.4497, 0.7727], ["Ti", 0.5178, 0.6019, 0.6571], ["O", 0.1626, 0.9976, 0.5073], ["O", 0.3155, 0.2033, 0.2216], ["O", 0.8463, 0.0146, 0.3783], ["O", 0.4174, 0.9356, 0.7369], ["Ti", 0.7547, 0.1921, 0.6251], ["O", 0.0539, 0.2818, 0.4045], ["O", 0.2139, 0.9848, 0.7582], ["O", 0.0246, 0.8328, 0.2472], ["O", 0.3003, 0.9932, 0.4349], ["O", 0.7892, 0.1046, 0.5756], ["O", 0.3875, 0.2324, 0.5112], ["Ti", 0.3703, 0.8206, 0.5645], ["O", 0.6699, 0.4107, 0.662], ["O", 0.8759, 0.6516, 0.6278], ["O", 0.6557, 0.2643, 0.5045], ["O", 0.1466, 0.8217, 0.6861], ["Ti", 0.0063, 0.6512, 0.4141], ["O", 0.0683, 0.029, 0.4276], ["Ti", 0.871, 0.8613, 0.3664], ["O", 0.0276, 0.7673, 0.468], ["O", 0.5057, 0.7025, 0.4483], ["O", 0.1641, 0.4811, 0.2799], ["O", 0.5789, 0.1434, 0.6092], ["O", 0.1694, 0.2332, 0.3104], ["O", 0.7027, 0.9711, 0.4782], ["Ti", 0.6315, 0.6528, 0.4556], ["O", 0.5965, 0.5531, 0.3945], ["O", 0.1172, 0.9508, 0.6219], ["O", 0.9539, 0.8057, 0.5539], ["O", 0.9861, 0.5039, 0.8084], ["Ti", 0.1, 0.1647, 0.3743], ["O", 0.2638, 0.0279, 0.3072], ["O", 0.1112, 0.656, 0.9044], ["Ti", 0.0684, 0.7621, 0.6142], ["O", 0.9573, 0.2631, 0.7738], ["O", 0.3928, 0.0021, 0.5392], ["O", 0.2093, 0.5281, 0.823], ["O", 0.2813, 0.6323, 0.5619], ["O", 0.3705, 0.8681, 0.6316], ["Ta", 0.807, 0.1439, 0.7357], ["O", 0.2065, 0.5109, 0.4641], ["O", 0.8186, 0.7907, 0.4341], ["O", 0.9963, 0.3891, 0.5147], ["O", 0.4352, 0.43, 0.6796], ["O", 0.6049, 0.0742, 0.3995], ["O", 0.0887, 0.1641, 0.5964], ["O", 0.4819, 0.2372, 0.4261], ["Ti", 0.7514, 0.0629, 0.4199], ["Ti", 0.6033, 0.2683, 0.795], ["Ti", 0.808, 0.8314, 0.7346], ["O", 0.0632, 0.5976, 0.6384], ["O", 0.5171, 0.2857, 0.743], ["O", 0.9717, 0.9234, 0.7065], ["O", 0.881, 0.5564, 0.7247], ["Ti", 0.6442, 0.2376, 0.4255], ["Ti", 0.1735, 0.4619, 0.5462], ["O", 0.781, 0.9746, 0.7573], ["Ti", 0.8497, 0.4784, 0.6614], ["O", 0.2906, 0.399, 0.5417], ["O", 0.9169, 0.1482, 0.6735], ["O", 0.5504, 0.4986, 0.4925], ["Ti", 0.5328, 0.3772, 0.3782], ["O", 0.9728, 0.7461, 0.3644], ["O", 0.8254, 0.2445, 0.4373], ["Ti", 0.9946, 0.9797, 0.5843], ["O", 0.866, 0.65, 0.8776], ["Ti", 0.3033, 0.1973, 0.2906], ["O", 0.9056, 0.4966, 0.4559], ["Ti", 0.4904, 0.3069, 0.6739], ["O", 0.4744, 0.2977, 0.5958], ["Ta", 0.7251, 0.9269, 0.5469], ["Ta", 0.0975, 0.2518, 0.6579], ["O", 0.6579, 0.0612, 0.6795], ["Ti", 0.4702, 0.013, 0.6698], ["O", 0.838, 0.3142, 0.6858], ["Ti", 0.1562, 0.0026, 0.6957], ["Ti", 0.1055, 0.8649, 0.3092], ["O", 0.5463, 0.85, 0.5677], ["O", 0.1505, 0.407, 0.7074], ["O", 0.4637, 0.3308, 0.315], ["Ti", 0.0082, 0.3919, 0.4381], ["O", 0.0679, 0.7373, 0.7993], ["O", 0.1771, 0.6269, 0.7329], ["O", 0.6628, 0.7197, 0.6941], ["O", 0.164, 0.7373, 0.3051], ["O", 0.1905, 0.7339, 0.4252], ["O", 0.1921, 0.1829, 0.692], ["O", 0.586, 0.9235, 0.8356], ["O", 0.7851, 0.5384, 0.5359], ["O", 0.8182, 0.8912, 0.6051], ["O", 0.0232, 0.9758, 0.3314], ["O", 0.1296, 0.4103, 0.615], ["O", 0.5768, 0.5722, 0.5939], ["O", 0.308, 0.8202, 0.8205], ["Ta", 0.3315, 0.6781, 0.4382], ["O", 0.3807, 0.1078, 0.6719], ["Ti", 0.2791, 0.13, 0.4533], ["Ti", 0.1764, 0.5976, 0.3282], ["O", 0.0422, 0.5119, 0.3793], ["O", 0.8187, 0.7245, 0.7828], ["Ti", 0.9798, 0.9047, 0.4787], ["O", 0.4831, 0.1238, 0.8345], ["O", 0.7398, 0.7593, 0.3225], ["O", 0.1728, 0.7806, 0.5569], ["O", 0.3314, 0.6583, 0.3664], ["Ti", 0.2113, 0.8265, 0.7507], ["Ti", 0.2183, 0.8663, 0.4862], ["H", 0.1681, 0.3991, 0.2853], ["H", 0.6673, 0.674, 0.3355], ["H", 0.9532, 0.8534, 0.2439], ["H", 0.2561, 0.1234, 0.2023], ["H", 0.665, 0.934, 0.818], ["H", 0.7801, 0.5679, 0.8809], ["H", 0.8459, 0.719, 0.8671], ["H", 0.0325, 0.6658, 0.909]]}, "structure_after_r2scan": {"lattice_angstrom": [[11.46, 0.0, 0.0], [-5.73, 9.924, 0.0], [0.0, 0.0, 26.167]], "sites_fractional": [["Mo", 0.1333, 0.6732, 0.0651], ["Se", 0.7995, 0.3397, 0.0012], ["Se", 0.799, 0.3395, 0.1285], ["Mo", 0.3002, 0.0065, 0.0648], ["Se", 0.9656, 0.6728, 0.0024], ["Se", 0.9653, 0.672, 0.1284], ["Mo", 0.1329, 0.1742, 0.0644], ["Se", 0.7991, 0.8397, 0.0012], ["Se", 0.7988, 0.8396, 0.1285], ["Mo", 0.2995, 0.5069, 0.0645], ["Se", 0.9657, 0.1737, 0.0012], ["Se", 0.9665, 0.1733, 0.1284], ["Mo", 0.4664, 0.8402, 0.0649], ["Se", 0.1324, 0.5059, 0.0016], ["Se", 0.1331, 0.5065, 0.1286], ["Mo", 0.4654, 0.3396, 0.0645], ["Se", 0.1326, 0.0061, 0.0014], ["Se", 0.1321, 0.0064, 0.1272], ["Mo", 0.6326, 0.6732, 0.0648], ["Se", 0.2993, 0.3403, 0.0008], ["Se", 0.2995, 0.3413, 0.1278], ["Mo", 0.7995, 0.0066, 0.0648], ["Se", 0.4663, 0.6739, 0.0012], ["Se", 0.4658, 0.6731, 0.1283], ["Mo", 0.6327, 0.1732, 0.0647], ["Se", 0.3001, 0.84, 0.0015], ["Se", 0.2997, 0.84, 0.1287], ["Mo", 0.7984, 0.5055, 0.0649], ["Se", 0.466, 0.1728, 0.0011], ["Se", 0.4665, 0.1737, 0.1282], ["Mo", 0.965, 0.8392, 0.0649], ["Se", 0.6324, 0.5065, 0.0012], ["Se", 0.6317, 0.5058, 0.1283], ["Mo", 0.966, 0.3399, 0.065], ["Se", 0.6328, 0.0066, 0.0012], ["Se", 0.6331, 0.0069, 0.1283], ["Ti", 0.4969, 0.1768, 0.5546], ["Ti", 0.8313, 0.394, 0.5213], ["Ti", 0.1616, 0.6587, 0.8392], ["Ti", 0.7883, 0.6611, 0.5689], ["O", 0.8308, 0.3695, 0.5906], ["O", 0.3675, 0.8207, 0.4857], ["O", 0.6769, 0.159, 0.7687], ["O", 0.9451, 0.0111, 0.5111], ["Ti", 0.4637, 0.4152, 0.5496], ["Ti", 0.2062, 0.5696, 0.6686], ["Ti", 0.4857, 0.9716, 0.8051], ["O", 0.3879, 0.641, 0.6581], ["O", 0.7353, 0.4376, 0.8134], ["Ti", 0.8844, 0.5964, 0.789], ["O", 0.7425, 0.7638, 0.5153], ["O", 0.7016, 0.3748, 0.3836], ["O", 0.2139, 0.2086, 0.4191], ["Ti", 0.1016, 0.4557, 0.7731], ["Ti", 0.5312, 0.6125, 0.6559], ["O", 0.1588, 0.0008, 0.5081], ["O", 0.2766, 0.1851, 0.2274], ["O", 0.8449, 0.0073, 0.3735], ["O", 0.428, 0.9344, 0.7354], ["Ti", 0.7652, 0.1941, 0.6236], ["O", 0.9909, 0.2376, 0.4108], ["O", 0.227, 0.9884, 0.7554], ["O", 0.0458, 0.8289, 0.2405], ["O", 0.302, 0.997, 0.4369], ["O", 0.8038, 0.1193, 0.5698], ["O", 0.3931, 0.2378, 0.5154], ["Ti", 0.3924, 0.8309, 0.5612], ["O", 0.6768, 0.4035, 0.6662], ["O", 0.8813, 0.6472, 0.6262], ["O", 0.6422, 0.2625, 0.5074], ["O", 0.1614, 0.8257, 0.6832], ["Ti", 0.0144, 0.6525, 0.4111], ["O", 0.013, 0.9674, 0.4185], ["Ti", 0.8655, 0.8469, 0.3619], ["O", 0.0301, 0.7673, 0.4653], ["O", 0.5042, 0.7004, 0.4553], ["O", 0.1706, 0.4709, 0.2832], ["O", 0.5888, 0.1443, 0.609], ["O", 0.1552, 0.2173, 0.3223], ["O", 0.7307, 0.9865, 0.4728], ["Ti", 0.6236, 0.641, 0.4543], ["O", 0.565, 0.5403, 0.3936], ["O", 0.1365, 0.9572, 0.6176], ["O", 0.962, 0.801, 0.5532], ["O", 0.9969, 0.5089, 0.8092], ["Ti", 0.0589, 0.13, 0.379], ["O", 0.2591, 0.0168, 0.3134], ["O", 0.1313, 0.6629, 0.9056], ["Ti", 0.078, 0.765, 0.6116], ["O", 0.9654, 0.268, 0.7731], ["O", 0.3957, 0.0028, 0.5394], ["O", 0.2198, 0.5337, 0.8231], ["O", 0.2961, 0.6411, 0.5588], ["O", 0.3887, 0.8716, 0.6287], ["Ta", 0.82, 0.1476, 0.7341], ["O", 0.2078, 0.5052, 0.4625], ["O", 0.7982, 0.7467, 0.4265], ["O", 0.0084, 0.3962, 0.5176], ["O", 0.4535, 0.4444, 0.6803], ["O", 0.6367, 0.0966, 0.3979], ["O", 0.1044, 0.1748, 0.593], ["O", 0.4769, 0.2452, 0.4233], ["Ti", 0.7902, 0.0949, 0.4192], ["Ti", 0.6103, 0.2679, 0.7942], ["Ti", 0.8243, 0.8388, 0.7319], ["O", 0.0724, 0.5981, 0.6371], ["O", 0.5112, 0.285, 0.7466], ["O", 0.988, 0.928, 0.7037], ["O", 0.8964, 0.5574, 0.7236], ["Ti", 0.6416, 0.238, 0.4297], ["Ti", 0.187, 0.4691, 0.5468], ["O", 0.7965, 0.9798, 0.7566], ["Ti", 0.8607, 0.4802, 0.6614], ["O", 0.3088, 0.4124, 0.5416], ["O", 0.9323, 0.149, 0.6733], ["O", 0.5685, 0.496, 0.4945], ["Ti", 0.544, 0.3793, 0.3751], ["O", 0.9705, 0.7359, 0.36], ["O", 0.8185, 0.2657, 0.4546], ["Ti", 0.0341, 0.9988, 0.5725], ["O", 0.8778, 0.6505, 0.873], ["Ti", 0.2846, 0.18, 0.2957], ["O", 0.9267, 0.5072, 0.4566], ["Ti", 0.4978, 0.3107, 0.6772], ["O", 0.4818, 0.3043, 0.5992], ["Ta", 0.7538, 0.9449, 0.5438], ["Ta", 0.1115, 0.2557, 0.6568], ["O", 0.6716, 0.0606, 0.6769], ["Ti", 0.4839, 0.0136, 0.6691], ["O", 0.8529, 0.3148, 0.6828], ["Ti", 0.1723, 0.0056, 0.6921], ["Ti", 0.1027, 0.8535, 0.3062], ["O", 0.5684, 0.8607, 0.5611], ["O", 0.1591, 0.4089, 0.7068], ["O", 0.45, 0.3132, 0.3169], ["Ti", 0.0101, 0.3978, 0.442], ["O", 0.0785, 0.7413, 0.7977], ["O", 0.1856, 0.6286, 0.7329], ["O", 0.6802, 0.7345, 0.6895], ["O", 0.165, 0.7273, 0.306], ["O", 0.196, 0.7358, 0.4232], ["O", 0.213, 0.1898, 0.6878], ["O", 0.5998, 0.9234, 0.8312], ["O", 0.7974, 0.5338, 0.5332], ["O", 0.8548, 0.9209, 0.5983], ["O", 0.0078, 0.9537, 0.3214], ["O", 0.1454, 0.4165, 0.6149], ["O", 0.5917, 0.5819, 0.5922], ["O", 0.3173, 0.8232, 0.8185], ["Ta", 0.334, 0.6769, 0.4388], ["O", 0.3953, 0.1093, 0.6711], ["Ti", 0.2845, 0.1351, 0.461], ["Ti", 0.1856, 0.5934, 0.3292], ["O", 0.0508, 0.5062, 0.3796], ["O", 0.8282, 0.7255, 0.7782], ["Ti", 0.9371, 0.8643, 0.4756], ["O", 0.4976, 0.1224, 0.8342], ["O", 0.7213, 0.7409, 0.3232], ["O", 0.18, 0.7815, 0.5557], ["O", 0.3416, 0.6593, 0.3676], ["Ti", 0.2206, 0.8279, 0.7497], ["Ti", 0.2187, 0.8673, 0.4854], ["H", 0.167, 0.3863, 0.2914], ["H", 0.6422, 0.6654, 0.3385], ["H", 0.9824, 0.8566, 0.2302], ["H", 0.2297, 0.1057, 0.206], ["H", 0.6785, 0.9328, 0.8133], ["H", 0.7942, 0.5748, 0.885], ["H", 0.8639, 0.727, 0.8729], ["H", 0.0568, 0.6724, 0.9182]]}, "definitions": "The barrier for holes is the channel's valence edge less the insulator's, and that for electrons is the insulator's conduction edge less the channel's. By our own rule, the glass's valence edge passes over one filled level for every 20 anions, which in oxides usually puts it 0.2 to 0.7 eV under the highest, and with nitrogen can put it further. Its conduction edge passes over up to as many empty levels that are spread over fewer than ten atoms.", "run_times": ["r²SCAN and HSE06 on the channel in our DFT code, 2 runs (3 to 12 atoms): 10 to 58 s each on 16 vCPUs (AMD EPYC).", "melt, quench and vibrations of the glass with PET-MAD, 6 runs (107 atoms): 2,342 to 2,543 s each on 4 vCPUs (AMD EPYC).", "r²SCAN relaxation of the glass in our DFT code, 6 runs (107 atoms): 296 to 766 s each on 16 vCPUs (AMD EPYC).", "levels of the glass in our DFT code, once with HSE06 and twice with dielectric-dependent PBE0, 6 runs (107 atoms): 340 to 568 s each on 16 vCPUs (AMD EPYC, Intel Xeon).", "melt and quench of the film with PET-MAD, 16 runs (134 atoms): 2,154 to 2,543 s each on 4 vCPUs (AMD EPYC, Intel Xeon).", "relaxation of the sheet on the film with PET-MAD and D3, 16 runs (170 atoms): 380 to 1,174 s each on 4 vCPUs (AMD EPYC, Intel Xeon).", "r²SCAN+rVV10 relaxation of the stack in our DFT code, 16 runs (170 atoms): 89 to 233 s each on 16 vCPUs (AMD EPYC, Intel Xeon)."]}